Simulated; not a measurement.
{"formula": "Y2ZnB2", "space_group": "Cmmm", "property": "orbital make-up of the electronic states", "method": {"name": "r²SCAN, with Löwdin's projections of the states", "program": "our DFT code", "known_error": "In our tests on 61 crystals, our DFT code and VASP agreed within 0.05 eV on a centre and 1 point on a share nine times in ten, but another choice of orbitals often changes a share by 10 to 60% of itself, and typically moves a centre by 0.1 eV, or by 0.3 for an early metal's d and 0.7 for a metal's p."}, "notes": ["Our DFT code projects the states on free atoms' orbitals, made orthogonal by Löwdin's method, and our own script averages over energy, so counts and shares are approximate.", "A shell's centre is the mean energy of the middle 80% of its filled states, over all its element's atoms, and its marks are the means around their 10% and 90% points. Its count includes its share of the bonds, so a formally empty shell has one too.", "In our tests against measurement (in arXiv:1505.05245 and arXiv:2007.11150), r²SCAN put the d states of Zn and Cd 1.6 to 3.2 eV too high.", "Energies are from the Fermi level, and states are counted down to −17 eV. A shell may have gaps between its marks, so its centre is a mean and needn't be a level. Weight in a distant band can pull a mark far out, and the centre too.", "Densities of states are of both spins, and are converged to about 5%, except beside narrow peaks and in dips. Those at the Fermi level are averaged over about 0.1 eV, so beside a steep edge they take in its tail.", "The rest of the states lies in shells that aren't named, such as most elements' outer s, or in no orbital, as between the atoms. Most metals' empty p shells aren't projected on, so their neighbours' counts and shares take in part of that weight.", "The d shell of Y is wide enough to take in part of the neighbours' states, so its weight in the filled states and at the Fermi level can be too high."], "caution": "The crystal's structure or ground state is in some doubt; see the notes after the results.", "structure": {"cell": {"a": 3.227, "b": 13.883, "c": 3.702}, "sites": [["Y", "4i", 0, 0.1348, 0], ["Zn", "2c", 0.5, 0, 0.5], ["B", "4j", 0, 0.2722, 0.5]], "relaxed_in": "r²SCAN", "starting_structure": "a calculated one from the Open Quantum Materials Database"}, "values": {"filled_shells": {"Y 4d": {"electrons_per_atom": 2.2, "centre_eV": -2.16, "lower_mark_eV": -6.6, "upper_mark_eV": -0.3}, "Zn 3d": {"electrons_per_atom": 9.9, "centre_eV": -7.21, "lower_mark_eV": -7.3, "upper_mark_eV": -7.1}, "B 2p": {"electrons_per_atom": 2.6, "centre_eV": -3.26, "lower_mark_eV": -7.4, "upper_mark_eV": -0.7}}, "states_at_the_fermi_level_per_eV_per_atom": 0.57, "mean_states_per_eV_per_atom_in_ranges_from_the_fermi_level": {"−1.5 to 0 eV": 0.49, "−0.3 to 0 eV": 0.57, "0 to 0.3 eV": 0.58, "0 to 1.5 eV": 0.38}, "shares_at_the_fermi_level_percent": {"Y 4d": 65, "B 2p": 20, "Zn 3d": 1, "the rest": 15}, "states_at_the_fermi_level_per_eV_per_atom_of_its_element": {"Y 4d": 0.94, "Zn 3d": 0.015, "B 2p": 0.28}}, "ground_state": {"method": "r²SCAN", "program": "our DFT code", "energy_above_hull_meV_per_atom": 62, "magnetic_order": "ferromagnetic"}, "notes_on_the_results": {"notes": ["Within 1.5 eV of the Fermi level the density of states, per eV and atom and averaged over about 0.1 eV, is highest (0.67) at −0.40 eV. It stays above half of that from −1.23 to +0.72 eV. Within 1.5 eV of the Fermi level it is lowest (0.26) at +1.05 eV.", "The remaining notes are on the crystal's structure and ground state.", "DFT often gives a metal weak moments that the real one lacks, so this one's may not be real."]}, "run_times": {"this_property": ["Our DFT code, r²SCAN single point with density of states (5 atoms, 1,210 k-points, 7,938-point k-mesh for the density of states, spin-polarised): 41 s on 16 vCPUs (AMD EPYC)."]}}